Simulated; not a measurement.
{"formula": "ScInGeBr6", "space_group": "P312", "property": "spin–orbit splittings at the band edges", "method": {"name": "r²SCAN with spin–orbit coupling", "program": "dft", "known_error": "In our tests on 11 semiconductors with no atom heavier than tellurium, r²SCAN's split-off energies were typically 5% under the measured ones (in Carrier and Wei, arXiv:cond-mat/0403409), while its gaps are usually too narrow, and its spin splittings have had only one test against measurement (Sakano et al., arXiv:1205.3005)."}, "notes": ["The bands, and so the gap, were made self-consistent with spin–orbit coupling, with no atom moved.", "Coordinates of k are in the reciprocal axes of the conventional cell.", "The remaining notes are on the crystal's structure and ground state.", "The gap of a halide in r²SCAN+rVV10 is typically 25 to 35% too narrow, by our tests."], "structure": {"cell": {"a": 7.046, "c": 6.833}, "sites": [["Sc", "1a", 0, 0, 0], ["In", "1d", "1/3", "2/3", 0.5], ["Ge", "1e", "2/3", "1/3", 0], ["Br", "6l", 0.3196, 0.0301, 0.2277]], "relaxed_in": "r²SCAN+rVV10", "starting_structure": "a calculated one from the Alexandria database"}, "values": {"r²SCAN_gap_without_the_coupling_eV": 2.28, "r²SCAN_gap_with_the_coupling_eV": 2.24, "valence_top_at": "near k = (0, 0, 0.12)", "conduction_bottom_at": "near k = (0.42, −0.21, 0.42)", "valence_spin_splitting_meV": 60, "valence_spin_splitting_coefficient_α_eV_Å": 0.27, "conduction_spin_splitting_meV": 8}, "ground_state": {"method": "r²SCAN+rVV10", "program": "dft", "energy_above_hull_meV_per_atom": 121, "magnetic_order": "none"}, "notes_on_the_results": {"notes": ["Without the coupling, neither edge is a threefold level that lies clear of the other bands, so no split-off energy is given.", "Spins at the valence edge: the band's two branches lie 60 meV apart. The edge lies 0.115 Å⁻¹ from Γ, where time reversal makes them meet, and 20 meV higher than the band there. Near Γ they part by 2αk, with a linear coefficient α of 0.27 eV Å along [0 0 1] and 0.21 across it. The spins point towards the point or away from it, in a radial pattern, one way where k lies along [0 0 1] and the other way where it lies across that. Their component along any one axis makes up at most 45% of their squared length, with each direction of k weighted by its splitting squared. Rashba's pattern makes up 0% of the spins' squared length, with the same weights.", "Spins at the conduction edge: the band's two branches lie 7.7 meV apart. The edge is a valley away from the k-points at which time reversal makes them meet, so it has no linear coefficient. Of such points the band comes nearest to the edge at L, 39 meV higher, near which its branches part by 2αk, with α of 0.07 eV Å roughly along [0 3 2], under 0.05 roughly along [0 2 −3], and next to nothing at right angles to both."]}, "run_times": {"this_property": ["r²SCAN single point, 2 runs (9 atoms): 15 s (4×4×4 k-mesh) and 15 s (150 k-points) on 4 vCPUs (Intel Xeon).", "r²SCAN single point with band energies, 3 runs (9 atoms, 4×4×4 k-mesh): from 13 s (bands at 27 k-points) to 30 s (bands at 35 k-points) on 4 vCPUs (Intel Xeon), summing to 59 s.", "r²SCAN+SOC single point with band energies (9 atoms, 4×4×4 k-mesh, with a search for the band edges over many further k-points): 32 s on 16 vCPUs (Intel Xeon).", "Together these used 14 vCPU-minutes."]}}